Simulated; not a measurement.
{"formula": "CdF2", "space_group": "Fm-3m", "property": "relaxed structure and ground state", "method": {"name": "OFR2", "program": "VASP 6.6.1", "in_general": "The crystal is relaxed with density functional theory in VASP, a plane-wave PAW code, using OFR2, a meta-GGA functional that takes the density's Laplacian in place of the orbitals' kinetic energy, with spin. DFT starts from a learned potential's guess (PET-MAD or PET-OMat) where that lies near the starting structure, and from the starting structure too where the guess goes far. A few collinear magnetic orders are tried wherever a moment survives, and the relaxation keeps the starting symmetry unless such an order lowers it. All this is at 0 K, for perfectly ordered crystals, without zero-point energy, spin–orbit coupling, a Hubbard U or long-range dispersion forces. VASP gives the energies, forces and stresses, and our own optimiser moves the atoms and the cell, with the stress corrected for the finite cutoff. In our tests 14 of 17 magnets with up to four atoms gave a result, for 4 to 38 core-hours each, and most larger ones hadn't after three hours on 16 CPUs. Its stress missed its energy's slope by enough to move the volumes of elemental H, Mn and Fe by 4 to 5%, and its forces on Zr were noisy by up to 0.08 eV/Å. Two elements that it doesn't take here converged in it to energies that seem too low by over 0.1 eV per atom, and a compound could do the same.", "caveats": ["In our tests this functional took one or more elements, which it isn't run on, to energies that seem too low by over 0.1 eV per atom. A compound could do the same."]}, "values": {"volume_Å3_per_atom": 12.89, "density_g_per_cm3": 6.46, "formation_energy_eV_per_atom": -2.228, "band_gap_eV": 3.07, "least_direct_gap_eV": 3.56, "magnetic_order": "none"}, "structure": {"cell": {"a": 5.368}, "sites": [["Cd", "4a", 0, 0, 0], ["F", "8c", 0.25, 0.25, 0.25]], "relaxed_in": "OFR2", "starting_structure": "a measured one from the Crystallography Open Database", "before_relaxation": {"space_group": "Fm-3m", "cell": {"a": 5.388}, "sites": [["Cd", "4a", 0, 0, 0], ["F", "8c", 0.25, 0.25, 0.25]]}}, "measured": ["Measured at an unlisted temperature: a = 5.388 Å (Wyckoff, Crystal Structures, volume 1, 1963; COD 9009006). The relaxed volume is 1.1% smaller."], "notes_on_the_results": {"notes": ["Relaxed CdF₂: space group Fm-3m, 3 atoms in the primitive cell, 12.89 Å³ per atom, 6.46 g/cm³", "Neighbours: Cd has 8 F at 2.32 Å [CdF₈ cube]. F has 4 Cd at 2.32 Å. The shortest Cd–Cd distance is 3.80 Å.", "Formation energy: −2.228 eV per atom, from hcp Cd (space group P6_3/mmc) and F₂ molecules.", "Magnetism: no moments survive from a start with parallel spins.", "Band gap (OFR2): 3.07 eV, indirect, from W to Γ. The least direct gap is 3.56 eV, at Γ."]}, "run_times": {"this_calculation": ["VASP, OFR2 single point, 2 runs (3 atoms): 26 s (8×8×8 k-mesh) and 32 s (5×5×5 k-mesh, spin-polarised, light settings) on 4 vCPUs (AMD EPYC).", "The learned potential PET-OMat, finite-difference Hessian to precondition DFT's relaxation (3 atoms): 10 s on 4 vCPUs (AMD EPYC).", "VASP, OFR2 relaxation (3 atoms, 5×5×5 k-mesh, 3 steps): 58 s on 4 vCPUs (AMD EPYC).", "VASP, OFR2 single point with band energies (3 atoms, 6×6×6 k-mesh, bands at 83 k-points): 74 s on 4 vCPUs (AMD EPYC).", "Together these used 13 vCPU-minutes."]}}